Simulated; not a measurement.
{"formula": "Mn3(SeO3)3·H2O", "space_group": "P-1", "property": "refractive index and optical absorption", "method": {"name": "r²SCAN+U by independent particles, moved to HSE06's gap, without excitons, local fields, phonons or spin–orbit coupling", "program": "dft", "known_error": "We have no test on magnets, and in our tests on 54 other crystals with direct gaps over 1.2 eV, it missed the refractive index measured below the gap by 3% on average."}, "notes": ["In a magnet one shift for all transitions is crude, and those within an ion's own shell, which colour many such crystals, are missing.", "The onsets share the error of HSE06's gap. In our tests on eight chalcogenides of divalent manganese, HSE06 missed the measured gap by 0.3 eV on average, and was about 1 eV too narrow in the one oxide.", "The remaining notes are on the crystal's structure and ground state.", "In our tests on oxides of divalent Mn or Ni, the gap in r²SCAN with a U was mostly too narrow, by up to 1.8 eV.", "r²SCAN+U can choose the wrong magnetic order, or give one to a crystal that really has none."], "structure": {"cell": {"a": 8.317, "b": 8.334, "c": 9.012, "alpha": 65.57, "beta": 68.66, "gamma": 68}, "sites": [["Mn", "1a", 0, 0, 0], ["Mn", "1h", 0.5, 0.5, 0.5], ["Mn", "2i", 0.0358, 0.6569, 0.7984], ["Mn", "2i", 0.1705, 0.304, 0.578], ["H", "2i", 0.1364, 0.9687, 0.2959], ["H", "2i", 0.1946, 0.0465, 0.396], ["Se", "2i", 0.2115, 0.5744, 0.2182], ["Se", "2i", 0.3312, 0.8367, 0.6891], ["Se", "2i", 0.3364, 0.2184, 0.8984], ["O", "2i", 0.0574, 0.4449, 0.3353], ["O", "2i", 0.0662, 0.7767, 0.2387], ["O", "2i", 0.1457, 0.8185, 0.8559], ["O", "2i", 0.1525, 0.0779, 0.2959], ["O", "2i", 0.1551, 0.3856, 0.9584], ["O", "2i", 0.2518, 0.0457, 0.946], ["O", "2i", 0.2675, 0.0474, 0.5513], ["O", "2i", 0.2939, 0.7028, 0.6097], ["O", "2i", 0.3195, 0.497, 0.3717], ["O", "2i", 0.3579, 0.3053, 0.6844]], "relaxed_in": "r²SCAN+U (U = 1.7 eV on Mn)", "starting_structure": "a measured one from the Crystallography Open Database"}, "values": {"refractive_index_at_long_wavelengths": 1.77, "electronic_permittivity": 3.14, "refractive_index_at_589_nm": 1.81, "refractive_index_at_589_nm_by_polarisation": {"at 22° from a": 1.76, "at 34° from c": 1.8, "at 26° from b": 1.86}, "birefringence_at_long_wavelengths": 0.085, "birefringence_at_589_nm": 0.091, "abbe_number": 33, "onset_of_direct_absorption_at_1_per_μm_eV": 4.1, "onset_above_band_gap_eV": 0.1, "onset_of_direct_absorption_at_10_per_μm_eV": 5.22, "direct_absorption_at_589_nm_per_μm": 0, "efficiency_of_an_ideal_solar_cell_0.5_μm_thick_by_direct_absorption_percent": 0.0}, "ground_state": {"method": "r²SCAN+U", "program": "dft", "energy_above_hull_meV_per_atom": 0, "magnetic_order": "antiferromagnetic"}, "notes_on_the_results": {"notes": ["Every transition is moved up by 1.01 eV, which makes the least direct gap 4.03 eV, as in HSE06. The band gap in HSE06 is 4.00 eV, and without phonons nothing is absorbed between the two.", "The transition across r²SCAN+U's least direct gap is forbidden or nearly so: its Kane energy 2|p|²/m is under 0.01 eV. The first transition at that point whose mean Kane energy is 1 eV or more lies 2.29 eV higher.", "Some polarisation reaches 1 per μm at 4.07 eV, and at 4.61 eV all of them do, a spread of 0.55 eV. The first polarisation lies at 30° from a and the last at 57° from b, 87° apart. In between, the strongest absorption falls back to 0.37 per μm, at 4.36 eV.", "Up to 11 eV, the mean ε₂, smoothed by 0.1 eV, has peaks of 1.3 at 5.4 eV and 3.2 at 7.8 eV."]}, "run_times": {"this_property": ["HSE06 single point with band energies (72 atoms, 6 k-points, bands at 2 k-points, spin-polarised): 83 s on 32 vCPUs (AMD EPYC).", "r²SCAN+U single point with independent-particle optics (72 atoms, 48 k-points, 586 bands, k·p interpolation between the k-points, spin-polarised): 11 min on 16 vCPUs (AMD EPYC).", "r²SCAN+U single point with independent-particle optics (72 atoms, 48 k-points, 1 k-point for the optics, 172 empty bands, spin-polarised): 8.9 min on 16 vCPUs (AMD EPYC).", "Together these used 5.9 vCPU-hours."]}}